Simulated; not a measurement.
{"formula": "HfNb(PO4)3", "space_group": "R3c", "property": "Raman spectrum", "method": {"name": "harmonic modes at Γ, from force constants, Born charges and Raman tensors by perturbation theory in r²SCAN, with Placzek's formula for a powder's areas at 532 nm and 300 K, off resonance", "program": "The DFT code, with our own scripts for the modes, their symmetries and their areas", "known_error": "In our tests on 40 insulators, half of 110 measured Raman lines were met within 1.4%, and nine in ten within 7%; the line of largest area was the one that is measured strongest in 8 of 10 crystals (whose spectra we took from memory), and no efficiency was set against a measured one."}, "notes": ["Strongest means of largest area. Widths aren't calculated, and a narrow line may stand taller.", "Only a few kinds of bond are examined in naming a mode's motion, so it may also stretch others.", "Polar modes are given at their transverse frequencies, with only the Raman area that is scattered within about 15 cm⁻¹ of those. Their longitudinal and oblique waves scatter at other frequencies, and are left out of the lines, the total and the shares.", "Stability away from Γ wasn't calculated.", "The values leave out spin–orbit coupling.", "The remaining notes are on the crystal's structure and ground state.", "In a wide-gap oxide of Ti, V, Nb, Ta, Mo or W, the gap in r²SCAN is typically 0 to 15% below the measured edge of absorption, by our tests."], "caution": "Some of these results are doubtful; see the notes after them.", "values": {"lines_allowed_by_symmetry": 49, "strongest_line_cm-1": 1093, "strongest_line_percent_of_area": 8, "strongest_line_efficiency_1e-9_per_cm_per_sr": 43, "total_efficiency_1e-9_per_cm_per_sr": 510, "lines": [{"frequency_cm-1": 46, "symmetry": "E", "area_percent_of_strongest": null, "kinetic_energy_and_motion": "O 87%; turns PO₄ groups"}, {"frequency_cm-1": 106, "symmetry": "A1", "area_percent_of_strongest": 29, "kinetic_energy_and_motion": "O 43%, Hf 30%, Nb 23%"}, {"frequency_cm-1": 108, "symmetry": "E", "area_percent_of_strongest": 4, "kinetic_energy_and_motion": "O 86%; turns PO₄ groups"}, {"frequency_cm-1": 123, "symmetry": "E", "area_percent_of_strongest": "<1", "kinetic_energy_and_motion": "O 54%, Hf 22%, Nb 16%"}, {"frequency_cm-1": 124, "symmetry": "E", "area_percent_of_strongest": 1, "kinetic_energy_and_motion": "O 46%, Hf 40%"}, {"frequency_cm-1": 136, "symmetry": "A1", "area_percent_of_strongest": 22, "kinetic_energy_and_motion": "O 71%, P 17%"}, {"frequency_cm-1": 144, "symmetry": "E", "area_percent_of_strongest": 26, "kinetic_energy_and_motion": "O 52%, Hf 24%, P 22%; shifts PO₄ groups"}, {"frequency_cm-1": 163, "symmetry": "E", "area_percent_of_strongest": 14, "kinetic_energy_and_motion": "O 43%, Nb 29%, P 20%"}, {"frequency_cm-1": 164, "symmetry": "A1", "area_percent_of_strongest": 8, "kinetic_energy_and_motion": "O 81%, P 16%"}, {"frequency_cm-1": 172, "symmetry": "A1", "area_percent_of_strongest": 19, "kinetic_energy_and_motion": "O 81%; turns PO₄ groups"}, {"frequency_cm-1": 194, "symmetry": "E", "area_percent_of_strongest": 11, "kinetic_energy_and_motion": "O 79%; turns PO₄ groups"}, {"frequency_cm-1": 213, "symmetry": "E", "area_percent_of_strongest": 28, "kinetic_energy_and_motion": "O 87%; turns PO₄ groups"}, {"frequency_cm-1": 224, "symmetry": "E", "area_percent_of_strongest": 38, "kinetic_energy_and_motion": "O 65%, Hf 25%"}, {"frequency_cm-1": 247, "symmetry": "A1", "area_percent_of_strongest": "<1", "kinetic_energy_and_motion": "O 67%, Nb 16%"}, {"frequency_cm-1": 247, "symmetry": "E", "area_percent_of_strongest": 1, "kinetic_energy_and_motion": "O 85%; turns PO₄ groups"}, {"frequency_cm-1": 274, "symmetry": "E", "area_percent_of_strongest": 60, "kinetic_energy_and_motion": "O 54%, Nb 38%"}, {"frequency_cm-1": 291, "symmetry": "E", "area_percent_of_strongest": 32, "kinetic_energy_and_motion": "O 85%; shifts PO₄ groups"}, {"frequency_cm-1": 297, "symmetry": "A1", "area_percent_of_strongest": 5, "kinetic_energy_and_motion": "O 82%"}, {"frequency_cm-1": 306, "symmetry": "E", "area_percent_of_strongest": 18, "kinetic_energy_and_motion": "O 90%"}, {"frequency_cm-1": 309, "symmetry": "E", "area_percent_of_strongest": 14, "kinetic_energy_and_motion": "O 63%, Nb 28%"}, {"frequency_cm-1": 311, "symmetry": "A1", "area_percent_of_strongest": 19, "kinetic_energy_and_motion": "O 86%"}, {"frequency_cm-1": 344, "symmetry": "E", "area_percent_of_strongest": 52, "kinetic_energy_and_motion": "O 82%; shifts PO₄ groups"}, {"frequency_cm-1": 374, "symmetry": "E", "area_percent_of_strongest": "<1", "kinetic_energy_and_motion": "O 98%; bends PO₄ groups"}, {"frequency_cm-1": 407, "symmetry": "E", "area_percent_of_strongest": 5, "kinetic_energy_and_motion": "O 98%; bends PO₄ groups"}, {"frequency_cm-1": 412, "symmetry": "A1", "area_percent_of_strongest": 70, "kinetic_energy_and_motion": "O 96%; bends PO₄ groups"}, {"frequency_cm-1": 414, "symmetry": "E", "area_percent_of_strongest": 12, "kinetic_energy_and_motion": "O 92%; bends PO₄ groups"}, {"frequency_cm-1": 432, "symmetry": "E", "area_percent_of_strongest": 6, "kinetic_energy_and_motion": "O 97%; bends PO₄ groups"}, {"frequency_cm-1": 433, "symmetry": "A1", "area_percent_of_strongest": 13, "kinetic_energy_and_motion": "O 98%; bends PO₄ groups"}, {"frequency_cm-1": 550, "symmetry": "E", "area_percent_of_strongest": "<1", "kinetic_energy_and_motion": "O 53%, P 45%; bends PO₄ groups"}, {"frequency_cm-1": 553, "symmetry": "A1", "area_percent_of_strongest": "<1", "kinetic_energy_and_motion": "O 53%, P 42%; bends PO₄ groups"}, {"frequency_cm-1": 562, "symmetry": "E", "area_percent_of_strongest": 14, "kinetic_energy_and_motion": "P 50%, O 49%; bends PO₄ groups"}, {"frequency_cm-1": 570, "symmetry": "E", "area_percent_of_strongest": 2, "kinetic_energy_and_motion": "O 58%, P 39%; bends PO₄ groups"}, {"frequency_cm-1": 598, "symmetry": "E", "area_percent_of_strongest": 10, "kinetic_energy_and_motion": "O 53%, P 36%; bends PO₄ groups"}, {"frequency_cm-1": 601, "symmetry": "A1", "area_percent_of_strongest": 12, "kinetic_energy_and_motion": "O 54%, P 35%; bends PO₄ groups"}, {"frequency_cm-1": 628, "symmetry": "A1", "area_percent_of_strongest": 12, "kinetic_energy_and_motion": "O 58%, P 41%; bends PO₄ groups"}, {"frequency_cm-1": 628, "symmetry": "E", "area_percent_of_strongest": 2, "kinetic_energy_and_motion": "O 62%, P 36%; bends PO₄ groups"}, {"frequency_cm-1": 651, "symmetry": "E", "area_percent_of_strongest": 2, "kinetic_energy_and_motion": "O 64%, P 30%; bends PO₄ groups"}, {"frequency_cm-1": 907, "symmetry": "E", "area_percent_of_strongest": 6, "kinetic_energy_and_motion": "O 62%, P 37%; stretches P–O antisymmetrically"}, {"frequency_cm-1": 920, "symmetry": "A1", "area_percent_of_strongest": 9, "kinetic_energy_and_motion": "O 63%, P 36%; stretches P–O antisymmetrically"}, {"frequency_cm-1": 924, "symmetry": "E", "area_percent_of_strongest": 76, "kinetic_energy_and_motion": "O 71%, P 29%; stretches P–O antisymmetrically"}, {"frequency_cm-1": 982, "symmetry": "E", "area_percent_of_strongest": 67, "kinetic_energy_and_motion": "O 73%, P 27%; stretches P–O antisymmetrically"}, {"frequency_cm-1": 1008, "symmetry": "E", "area_percent_of_strongest": 48, "kinetic_energy_and_motion": "O 70%, P 29%; stretches P–O antisymmetrically"}, {"frequency_cm-1": 1093, "symmetry": "E", "area_percent_of_strongest": 100, "kinetic_energy_and_motion": "O 84%, P 16%; stretches P–O"}, {"frequency_cm-1": 1100, "symmetry": "E", "area_percent_of_strongest": 22, "kinetic_energy_and_motion": "O 74%, P 26%; stretches P–O"}, {"frequency_cm-1": 1104, "symmetry": "A1", "area_percent_of_strongest": 34, "kinetic_energy_and_motion": "O 76%, P 24%; stretches P–O"}, {"frequency_cm-1": 1110, "symmetry": "A1", "area_percent_of_strongest": 96, "kinetic_energy_and_motion": "O 82%, P 18%; stretches P–O"}, {"frequency_cm-1": 1119, "symmetry": "E", "area_percent_of_strongest": 90, "kinetic_energy_and_motion": "O 71%, P 29%; stretches P–O antisymmetrically"}, {"frequency_cm-1": 1128, "symmetry": "E", "area_percent_of_strongest": 18, "kinetic_energy_and_motion": "O 77%, P 23%; stretches P–O"}, {"frequency_cm-1": 1234, "symmetry": "A1", "area_percent_of_strongest": 63, "kinetic_energy_and_motion": "O 73%, P 27%; stretches P–O antisymmetrically"}], "optical_modes_by_where_symmetry_allows_them": {"Raman and infrared": "16A1 + 33E", "neither Raman nor infrared": "17A2"}, "mean_electronic_permittivity": 3.09}, "structure": {"cell": {"a": 8.781, "c": 22.522}, "sites": [["Hf", "6a", 0, 0, -0.0016], ["Nb", "6a", 0, 0, 0.2155], ["P", "18b", 0.0564, 0.3813, 0.2745], ["O", "18b", 0.0231, 0.1967, 0.5534], ["O", "18b", 0.0439, 0.2003, 0.2647], ["O", "18b", 0.1453, 0.4602, 0.6179], ["O", "18b", 0.1739, 0.4665, 0.3295]], "relaxed_in": "r²SCAN", "starting_structure": "a calculated one from the Materials Project"}, "ground_state": {"method": "r²SCAN", "program": "dft", "energy_above_hull_meV_per_atom": 0, "magnetic_order": "none"}, "notes_on_the_results": {"notes": ["Its lines under 50 cm⁻¹ aren't counted among the strongest, in the shares or in the efficiencies. They lie close to the laser's own line, and their areas go nearly as the inverse square of an unsure frequency. As calculated, and in percent of the strongest line above 50 cm⁻¹, the area is 3 at 46 cm⁻¹.", "The line at 1110 cm⁻¹ is 96% as strong as the strongest, so a small error could make them change places.", "For the three strongest lines above 50 cm⁻¹, the sites with at least 15% of the kinetic energy are: O3 (68%) and P (16%) in the E line at 1093 cm⁻¹; O1 (36%), O2 (25%), O4 (20%) and P (18%) in the A1 line at 1110 cm⁻¹; O1 (66%) and P (29%) in the E line at 1119 cm⁻¹. An element's sites are numbered in the structure's order."]}, "run_times": {"this_property": ["r²SCAN DFPT Γ-point phonons, permittivity and Born charges with their ground state (34 atoms, 25 k-points, further k-points of its own for the field's response): 3.0 min on 16 vCPUs (Intel Xeon).", "r²SCAN DFPT Raman tensors and χ⁽²⁾ with their ground state (34 atoms, 2×2×2 k-mesh, further k-points of its own for the field's response): 2.3 min on 16 vCPUs (Intel Xeon).", "Together these used 85 vCPU-minutes."]}}